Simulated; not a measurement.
{"defect": "a vacancy of O", "place": "3.3 Å into the amorphous Al₂O₃ from interface 2, the lower (110) face of In₀.₅Ga₀.₅As under Al₂O₃", "stack": "Al₂O₃ on In₀.₅Ga₀.₅As(110)", "series": ["the O vacancy in a stack of Al₂O₃ on In₀.₅Ga₀.₅As(110), by its depth at interface 2, the lower (110) face of In₀.₅Ga₀.₅As under Al₂O₃"], "model": "The clean cell has 262 atoms and is 11.8 × 12.5 Å in the plane. It repeats 18 Å of In₀.₅Ga₀.₅As and 12 Å of amorphous Al₂O₃, with no vacuum. The cell is a periodic stack of 18 Å of In₀.₅Ga₀.₅As(110), at its own r²SCAN lattice in the plane, and 12 Å of amorphous Al₂O₃, of about 3.2 g/cm³. The alloy is ordered, with In and Ga in alternate (110) planes, and Ga in the outer ones. The channel's two faces have 8 Ga–O, 4 As–Al, 2 Ga–H and 2 As–H bonds. The film has just enough oxygen to close every shell. The learned potentials NEP89 and PET-MAD melted the film and cooled it over about 110 ps, with restraints that kept the faces' chosen bonds, the layers and a small dipole, and kept it from crystallising. It was chosen from several such quenches for a clean gap and a weak field in the channel, in r²SCAN. r²SCAN made and undid 12 defects in it, to let it settle, and relaxed its atoms and its period. A real interface has many local structures, and this is only one model. Its faces' As was allowed to bond to the film's metal but not to O, which sets a large dipole. Six As and two Ga atoms there are threefold. In HSE06 the film's bands, and probably its defects' levels with them, lie 1.5 eV lower against the channel than on a cation-terminated (001) face, and the barrier for electrons is 1.2 eV in place of 2.8. Measured barriers are nearer the latter.", "method": "Plane-wave PAW DFT in our DFT code, with waves that fade out about a cutoff of 510 eV and end at 561, the one k-point (¼, ¼, ¼) and 0.01 eV of Gaussian smearing. The meta-GGA r²SCAN and the screened hybrid HSE06 each relaxed all the atoms, at a fixed lattice. The learned potential PET-MAD, which knows no charge, relaxed 54 starts near this site and proposed 18 forms. Rough neutral single points, and then the relaxed states' orbitals, suggested which charges could be stable with the Fermi level between about -1.6 and 2.0 eV on HSE06's scale below. No charge past ±4 was tried, nor past ±2 in a cell that differs from the clean one only by an O atom or an added H. r²SCAN relaxed the likeliest forms, and some that were built by rule, with the charge +2, +1 or 0. In each charge that it held, it also relaxed any new form among the lowest two that another learned potential found from those forms and 32 or more distortions. That search had two rounds, whose starts and forms are counted together, repeats included. The second had more and other distortions, and handed up to twice as many forms to r²SCAN. HSE06 relaxed the lowest of them and further starts, with the charge 0. Each charge's lowest state was then solved again, in every functional, with a free spin and a search for lower electronic states. A charge counts only if it stays at the defect. Its periodic images are removed by this study's own solution of Komsa and Pasquarello's model, with a Gaussian charge and a fitted dipole between layers of calculated permittivity, lined up at the far atoms. As a check, HSE06 relaxed each state again in a cell of twice the area, without that search. A layer's band edges are calculated apart, in the same functional on a k-mesh, and lined up by the potential at its inner atoms. They are the bulk material's, and lack a thin layer's confinement, though a monolayer's are those of the lone sheet. A crystal's have r²SCAN's shift from spin–orbit coupling, which nothing else has, and a glass's lie in the tails of its bands. No energy has vibrations or temperature.", "known_errors": "Against 10 measured levels of dangling bonds at Si and SiC under SiO₂, HSE06 was 0.58 eV off on average (28% of the gap). That failed our check, as it did no better between like cases than predicting no change. On Si its +1/0 levels were on average 0.31 eV too low (28%), and its 0/−1 levels 0.13 eV too high (12%). On SiC those of a C adatom over a second-layer C, which may not be the measured centre, were 2.01 eV too high (62%). Against 46 measured levels of main-group defects in bulk crystals, placed in the middle of such stacks' channels, HSE06 gave a value for 43, and was 0.13 eV off on average (7% of the gap). That missed our marks, but beat predicting no change between like cases. Against 24 measured levels of transition metals placed likewise, HSE06 was 0.18 eV off on average (13% of the gap). That passed our check. Against 9 measured levels in insulators, which are less surely assigned, HSE06 gave a value for 7, and was 0.54 eV off on average (8% of the insulator's calculated gap), mostly too low. That missed our marks, but beat predicting no change between like cases. Against 36 measured valence offsets at insulators, HSE06 was 0.73 eV off on average (36% of their size), mostly too low. That missed our marks, but beat predicting no change between like cases. HSE06's isotropic hyperfine couplings were a median of 22% from 9 measured ones. That missed our marks, but beat predicting no change between like cases. This stack's HSE06 barrier for holes from In₀.₅Ga₀.₅As into amorphous Al₂O₃, as a mean over its interfaces, is 1.04 eV (39%) over one laboratory's measurement. This stack's HSE06 barrier for electrons from the valence edge of In₀.₅Ga₀.₅As into amorphous Al₂O₃, as a mean over its interfaces, is 1.63 eV (48%) under the median of 2 laboratories' measurements. A 4×4 k-mesh moved r²SCAN's formation energies of seven defects by up to 0.03 eV (about 1%) in a stack on Si that is 12 Å wide, and a Si vacancy's by 0.18 eV (about 5%) in one of 11 Å. The search for forms had one round unless the method says two, and it can miss a lower one, above all in a glass. After one round, a harder search put some charge over 0.1 eV lower in r²SCAN in 18 of 70 random defects, by 0.55 eV on average (19% of those formation energies) and up to 1.3. After two, a third round did so in 8 of 50 others, by 0.47 eV on average (23% of those formation energies) and up to 1.0. A state with fewer than two unpaired electrons had our DFT code's light search for lower electronic states, and its standard one lowered none of 180 such states. In 139 defects, VASP's r²SCAN levels on the same structures differed by 0.02 eV on average (0.8% of the first layer's HSE06 gap).", "notes": ["No vacancy was annealed. An ionic glass can close up around an ionised one, so charge +2 may reach lower forms, which would raise its levels. In two bulk cells of amorphous IGZO, anneals gained 0.5 to 0.9 eV, though much of that may have been the glass's own ageing.", "Other charges were tried only in r²SCAN, which gave none that HSE06 took up. This cell can't show a shallow level.", "The defect may have further levels in its own layer's wider gap, since a charge whose orbital lies in the bands of In₀.₅Ga₀.₅As can't be kept on it here."], "conventions": "Edges, levels and orbitals count from each functional's own valence edge of In₀.₅Ga₀.₅As, where that layer comes nearest to the defect. A formation energy has the Fermi level there, and exchanges atoms with O₂ molecules. Atoms keep their numbers in the clean stack. The near atoms' places count from the defect's centre, with z across the layers. Each is at its periodic image nearest that, so a bond may cross the cell's edge. An IAO charge is an atom's charge in our DFT code's intrinsic atomic orbitals.", "the_site_in_the_clean_stack_in_HSE06": {"atoms": [{"atom": "O236", "bonds_angstrom": ["Al 1.769", "Al 1.772", "Al 1.846"], "bond_angles_degrees": [98.5, 118.3, 133.9], "iao_charge": -0.91}], "distances_between_its_neighbours_angstrom": [2.74, 3.11, 3.26]}, "band_edges_eV": {"HSE06": {"In₀.₅Ga₀.₅As": {"valence": 0.0, "conduction": 0.52}, "amorphous Al₂O₃": {"valence": -3.45, "conduction": 1.99}}, "HISS": {"In₀.₅Ga₀.₅As": {"valence": 0.0, "conduction": 0.84}, "amorphous Al₂O₃": {"valence": -4.01, "conduction": 2.5}}, "TASK": {"In₀.₅Ga₀.₅As": {"valence": 0.0, "conduction": 0.83}, "amorphous Al₂O₃": {"valence": -3.04, "conduction": 3.07}}, "r²SCAN": {"In₀.₅Ga₀.₅As": {"valence": 0.0, "conduction": 0.19}, "amorphous Al₂O₃": {"valence": -2.81, "conduction": 1.57}}, "G₀W₀ from HSE06, in the bulk crystal, on HSE06's scale, with no like correction to the defect's levels": {"known_error": "G₀W₀'s edges aren't shown to be better than the hybrids'. It has no vertex terms or vibrations, its gap of Si is 1.41 eV, or 26% over the 1.12 measured at room temperature, and a start from r²SCAN made seven crystals' gaps 6 to 15% narrower.", "In₀.₅Ga₀.₅As": {"valence": -0.53, "conduction": 0.14}}}, "lowest held charges as the Fermi level rises through the gap of In₀.₅Ga₀.₅As": {"HSE06": ["0"], "HISS": ["0"], "TASK": ["0"], "r²SCAN": ["0"]}, "charge_states": [{"charge": "0", "formation_energy_eV": {"HSE06": 6.34, "HISS": 6.84, "r²SCAN": 6.64}, "in_HSE06": {"net_spin_moment_mu_B": 0, "atoms": [{"atom": "Al182", "bonds_angstrom": {"O209": 1.772, "O208": 1.779, "O171": 1.802, "Al186": 2.801}, "bond_angles_degrees": [94.3, 95.7, 105.1, 110.4, 126.2, 126.3], "iao_charge": 1.03, "iao_charge_in_the_clean_stack": 1.39}, {"atom": "Al186", "bonds_angstrom": {"O122": 1.77, "O181": 1.78, "O220": 1.803, "Al182": 2.801}, "bond_angles_degrees": [86.4, 102.0, 102.8, 114.7, 118.5, 132.1], "iao_charge": 1.01, "iao_charge_in_the_clean_stack": 1.36}, {"atom": "Al144", "bonds_angstrom": {"O174": 1.796, "O224": 1.812, "O171": 1.827, "O164": 1.839}, "bond_angles_degrees": [83.6, 94.4, 96.1, 96.9, 115.6, 166.4], "iao_charge": 1.17, "iao_charge_in_the_clean_stack": 1.32}], "distances_across_the_defect_angstrom": {"Al182–Al144": 2.74, "Al182–Al186": 2.8, "Al186–Al144": 2.93}, "new_bonds_angstrom": {"Al182–Al186": 2.8}, "largest_move_of_a_host_atom_angstrom": {"within 5 Å": 0.26, "beyond": 0.05}, "included_correction_for_periodic_images_eV": 0.0, "near_atoms_angstrom": {"Al186": [0.54, -0.33, 1.36], "Al182": [-0.86, 1.27, -0.46], "Al144": [1.11, -0.32, -1.52], "O171": [-0.06, 0.98, -2.05], "O181": [0.18, -2.08, 1.42], "O220": [2.33, -0.33, 1.14], "O122": [0.29, 0.97, 2.53], "O174": [1.89, -1.81, -0.9], "O209": [-0.74, 2.73, 0.53], "O213": [-2.47, -1.34, 0.69], "Al156": [-1.25, -2.62, 0.35], "O208": [-2.63, 1.33, -0.66], "O164": [2.59, 0.75, -1.38], "Al177": [2.83, 1.2, 0.37], "Al179": [0.48, 2.64, 1.85], "O130": [-1.39, -2.74, -1.44], "Al128": [-3.35, -0.34, -0.5], "O224": [0.96, -1.27, -3.05]}}, "change of HSE06's formation energy in a cell of twice the area, eV": 0.0, "higher_forms_without_the_electronic_search": {"r²SCAN": [{"eV_higher": 0.84, "net_spin_moment_mu_B": 0, "new_bonds_angstrom": {"As1–Al186": 2.78}}]}}], "to_add_to_HSE06's_formation_energies_eV": {"with O from amorphous Al₂O₃ that is in equilibrium with the element Al": -5.0}, "charges_tried_and_not_held": {"r²SCAN": {"+2": "a hole lay in the stack's own filled states, wholly or in part", "+1": "the charge or a change of bonds went elsewhere in the stack"}}, "agreement_of_the_functionals": {"formation_energies_of_one_sign": "1 of 1"}, "run_times": ["r²SCAN relaxation in our DFT code, 10 runs (261 to 262 atoms): 150 to 592 s each on 16 vCPUs (AMD EPYC, Intel Xeon).", "search of the defect's forms with the learned potential PET-MAD, 2 runs (261 atoms): 245 to 309 s each on 16 vCPUs (AMD EPYC).", "r²SCAN single point with a search for lower states in our DFT code, 2 runs (261 to 262 atoms): 126 to 174 s each on 32 vCPUs (AMD EPYC, Intel Xeon).", "r²SCAN rough single points on the proposed forms in our DFT code, 3 runs (261 atoms): 46 to 251 s each on 16 vCPUs (AMD EPYC, AMD EPYC 9755).", "r²SCAN relaxation in our DFT code (261 atoms): 1,312 s on 32 vCPUs (Intel Xeon).", "relaxations with a learned potential, and not DFT, 2 runs (261 atoms): 7 to 12 s each on one shared H100.", "HSE06 relaxation in our DFT code, 2 runs (262 to 524 atoms): 30 to 64 s each on one H200.", "HSE06 single point with a search for lower states in our DFT code (262 atoms): 59 s on one H200.", "HSE06 relaxation in our DFT code (261 atoms): 487 s on 32 vCPUs (AMD EPYC).", "HSE06 single point with a search for lower states in our DFT code (261 atoms): 1,102 s on 60 vCPUs (AMD EPYC).", "HISS single point with a search for lower states in our DFT code, 2 runs (261 to 262 atoms): 69 to 85 s each on one H100.", "TASK single point with a search for lower states in our DFT code (261 atoms): 16 s on one H100.", "TASK single point with a search for lower states in our DFT code (262 atoms): 118 s on 32 vCPUs (AMD EPYC).", "HSE06 relaxation in our DFT code (523 atoms): 63 s on one H100."]}